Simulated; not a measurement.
{"formula": "C15H14ClN", "space_group": "Cc", "property": "band gap", "method": {"name": "HSE06, without phonons or spin–orbit coupling, but for the values that name the coupling", "program": "dft", "known_error": ""}, "notes": ["Coordinates of k are in the reciprocal axes of the conventional cell."], "structure": {"cell": {"a": 7.14, "b": 15.029, "c": 11.407, "beta": 96.92}, "sites": [["C", "4a", 0, 0.0055, 0], ["C", "4a", 0.0014, 0.0866, 0.5132], ["C", "4a", 0.0379, 0.4532, 0.9154], ["C", "4a", 0.0474, 0.3651, 0.8799], ["C", "4a", 0.0707, 0.1464, 0.4228], ["C", "4a", 0.3618, 0.4749, 0.6792], ["C", "4a", 0.3656, 0.4337, 0.1961], ["C", "4a", 0.3835, 0.0089, 0.2201], ["C", "4a", 0.3941, 0.0968, 0.186], ["C", "4a", 0.4264, 0.3383, 0.5637], ["C", "4a", 0.43, 0.4372, 0.5811], ["C", "4a", 0.4358, 0.3771, 0.1146], ["C", "4a", 0.4567, 0.0152, 0.8343], ["C", "4a", 0.4765, 0.1609, 0.2652], ["C", "4a", 0.4887, 0.2541, 0.2325], ["H", "4a", 0.0519, 0.2015, 0.803], ["H", "4a", 0.0536, 0.0333, 0.9226], ["H", "4a", 0.0601, 0.1925, 0.1001], ["H", "4a", 0.0946, 0.4736, 1.0035], ["H", "4a", 0.112, 0.316, 0.942], ["H", "4a", 0.1269, 0.108, 0.3539], ["H", "4a", 0.1796, 0.1919, 0.4622], ["H", "4a", 0.3029, 0.4326, 0.7424], ["H", "4a", 0.3066, 0.4051, 0.2709], ["H", "4a", 0.3193, 0.0408, 0.6592], ["H", "4a", 0.3145, 0.3078, 0.6075], ["H", "4a", 0.3399, 0.1167, 0.0973], ["H", "4a", 0.4019, 0.3211, 0.4701], ["H", "4a", 0.4553, 0.3121, 0.8812], ["N", "4a", 0.4326, 0.2846, 0.1294], ["Cl", "4a", 0.4507, 0.1264, 0.8753]], "relaxed_in": "r²SCAN+rVV10", "starting_structure": "a measured one from the Crystallography Open Database"}, "values": {"band_gap_eV": 3.4, "gap_type": "indirect, but nearly direct", "valence_top_at": "zone-boundary point k = (0, 1, 0)", "conduction_bottom_at": "zone-boundary point k = (0.5, 0.5, −0.5)", "least_direct_gap_eV": 3.42, "least_direct_gap_at": "zone-boundary point k = (0, 1, 0)", "band_gap_with_spin_orbit_eV": 3.4}, "ground_state": {"method": "r²SCAN+rVV10", "program": "dft", "energy_above_hull_meV_per_atom": 204, "band_gap_eV": 2.64, "magnetic_order": "none"}, "notes_on_the_results": {"notes": ["Spin–orbit coupling doesn't change the gap in r²SCAN on this structure, and so is taken not to change HSE06's."]}, "run_times": {"this_property": ["HSE06 single point with band energies (62 atoms, 24 k-points, bands at 3 k-points): 67 s on 32 vCPUs (Intel Xeon).", "r²SCAN single point, 2 runs (62 atoms): 7 s (16 k-points) and 24 s (72 k-points) on 16 vCPUs (Intel Xeon).", "r²SCAN single point with band energies, 2 runs (62 atoms, 16 k-points): 18 s (bands at 27 k-points) and 29 s (bands at 46 k-points) on 16 vCPUs (Intel Xeon).", "r²SCAN+SOC single point with band energies (62 atoms, 16 k-points, with a search for the band edges over many further k-points): 2.3 min on 16 vCPUs (Intel Xeon).", "Together these used 93 vCPU-minutes.", "Of these, the runs added for a study of the band edges with spin–orbit coupling (methods run: r²SCAN, r²SCAN+SOC) used 58 vCPU-minutes.", "A calculation may also rest on runs that weren't added for it."]}}